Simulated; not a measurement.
{"series": "Ir through monolayer 1H-WSe₂ with no defect, under biaxial tension", "what_changes": "the strain", "about": "These values are gathered from the members' own records, and the series may have further members that aren't given here. A pair of members is compared in the methods that have both. The methods disagree on it if two put it in opposite orders, each by more than any stated margin, and it's otherwise too close to tell if one is within that margin. Signs are counted likewise. A percentage is null where the mean size is within the margin. Agreement between methods doesn't show that they're right.", "quantities": [{"quantity": "the barrier for one neutral atom to pass through, from where it lands on the upper face (0 where it falls into the opening; a low one can hide a deep trap, as it leaves out the energy to get away), in eV", "methods_and_checks": ["Plane-wave PAW DFT in our DFT code, on a neutral, free-standing sheet. r²SCAN+rVV10 (in TaS₂ and NbS₂, rev-vdW-DF2) relaxed the minima and paths, which the learned potential PET-MAD-S 1.6 proposed, and the other functionals are single points at its structures. The barriers are unchecked, as we found no measured one for a metal's passage through a known opening. Against related measurements, mostly on supported sheets or bulk crystals, r²SCAN+rVV10 missed two of our marks. Taking a top under the free atom's energy plus 0.3 eV as passable, it gave 4 of 5 reported outcomes (3 of them inferred with DFT's help), but not the only one that was blocked, Au at bilayer silica. For K on graphene it gave a binding 46% (0.46 eV) stronger, and a height just over 7% lower, than those on graphite, against marks of 25% and 7%. It met our marks on 6 bond lengths in graphene's holes (1.2% off on average; 4 are EXAFS fits of N-doped carbon powders) and on adatoms' sites and magnetism (5 of 6 right, but not Co's site). The search can miss a lower path or minimum. A second one, with other random starts and twice the effort, moved 5 of 58 random cases' barriers by over 0.1 eV: one down by 0.4 eV (53%), and four up by 8 to 14%. Another learned potential led DFT to a barrier over 0.1 eV lower in 2 of 27 (by 4 to 5%), and to such a deeper minimum in 1 of 28 (by 7% of its binding). Cells about twice as large moved 10 barriers by 0.05 eV on average (1.5% of their mean, but 45% of the smallest), and their binding energies by up to 7%, though the cases that depend most on the k-mesh weren't among them. In 4 cases VASP, on the same structures, differed by up to 0.02 eV in the barrier (at most 8%) and up to 0.13 eV in the binding energy (29% of that one)."], "members": [{"member": "0%", "note": "A trap lies on the path, out of which the atom has to climb about 1.5 eV in r²SCAN+rVV10, more than the barrier from above.", "r²SCAN+rVV10": 1.35, "HSE06+rVV10": 1.37, "rev-vdW-DF2": 1.36, "RPBE": 1.71}, {"member": "2%", "note": "A trap lies on the path, out of which the atom has to climb about 1.3 eV in r²SCAN+rVV10, more than the barrier from above. The finer k-mesh moved r²SCAN+rVV10's barrier from 0.38 to 0.46 eV, so it probably depends on the cell's size too.", "r²SCAN+rVV10": 0.46, "HSE06+rVV10": 0.42, "rev-vdW-DF2": 0.53, "RPBE": 0.87}, {"member": "4%", "note": "From above the atom can stop at a height of 2.6 Å, but a way that never rises more than 0.1 eV above that leads on to a minimum that is 1.36 eV lower, in r²SCAN+rVV10 on the coarser k-mesh. So that minimum is taken as the landing. A trap lies on the path, out of which the atom has to climb about 1.5 eV in r²SCAN+rVV10, more than the barrier from above.", "r²SCAN+rVV10": 0.95, "HSE06+rVV10": 0.82, "rev-vdW-DF2": 0.97, "RPBE": 1.04}, {"member": "6%", "note": "A trap lies on the path, out of which the atom has to climb about 1.6 eV in r²SCAN+rVV10, more than the barrier from above.", "r²SCAN+rVV10": 0.7, "HSE06+rVV10": 0.52, "rev-vdW-DF2": 0.75, "RPBE": 0.81}], "agreement": {"margin": 0.1, "all methods": {"on_each_member's_sign": {"agree": 4, "disagree": 0}, "on_each_pair's_order": {"agree": 5, "disagree": 0, "too_close_to_tell": 1}}, "HSE06+rVV10 against r²SCAN+rVV10": {"on_each_member's_sign": {"agree": 4, "disagree": 0}, "on_each_pair's_order": {"agree": 5, "disagree": 0, "too_close_to_tell": 1}, "mean_difference": -0.0825, "mean_absolute_difference_as_percent_of_the_mean_size": 10.7, "mean_absolute_difference_in_changes_between_members_as_percent_of_their_mean_size": 23.6}, "rev-vdW-DF2 against r²SCAN+rVV10": {"on_each_member's_sign": {"agree": 4, "disagree": 0}, "on_each_pair's_order": {"agree": 6, "disagree": 0}, "mean_difference": 0.0375, "mean_absolute_difference_as_percent_of_the_mean_size": 4.3, "mean_absolute_difference_in_changes_between_members_as_percent_of_their_mean_size": 7.2}, "RPBE against r²SCAN+rVV10": {"on_each_member's_sign": {"agree": 4, "disagree": 0}, "on_each_pair's_order": {"agree": 5, "disagree": 0, "too_close_to_tell": 1}, "mean_difference": 0.242, "mean_absolute_difference_as_percent_of_the_mean_size": 28.0, "mean_absolute_difference_in_changes_between_members_as_percent_of_their_mean_size": 41.4}}}, {"quantity": "the atom's binding energy in the deepest minimum that was found at the opening with the sheet's atoms in their places, from the free atom (positive where it binds), in eV", "methods_and_checks": ["Plane-wave PAW DFT in our DFT code, on a neutral, free-standing sheet. r²SCAN+rVV10 (in TaS₂ and NbS₂, rev-vdW-DF2) relaxed the minima and paths, which the learned potential PET-MAD-S 1.6 proposed, and the other functionals are single points at its structures. The barriers are unchecked, as we found no measured one for a metal's passage through a known opening. Against related measurements, mostly on supported sheets or bulk crystals, r²SCAN+rVV10 missed two of our marks. Taking a top under the free atom's energy plus 0.3 eV as passable, it gave 4 of 5 reported outcomes (3 of them inferred with DFT's help), but not the only one that was blocked, Au at bilayer silica. For K on graphene it gave a binding 46% (0.46 eV) stronger, and a height just over 7% lower, than those on graphite, against marks of 25% and 7%. It met our marks on 6 bond lengths in graphene's holes (1.2% off on average; 4 are EXAFS fits of N-doped carbon powders) and on adatoms' sites and magnetism (5 of 6 right, but not Co's site). The search can miss a lower path or minimum. A second one, with other random starts and twice the effort, moved 5 of 58 random cases' barriers by over 0.1 eV: one down by 0.4 eV (53%), and four up by 8 to 14%. Another learned potential led DFT to a barrier over 0.1 eV lower in 2 of 27 (by 4 to 5%), and to such a deeper minimum in 1 of 28 (by 7% of its binding). Cells about twice as large moved 10 barriers by 0.05 eV on average (1.5% of their mean, but 45% of the smallest), and their binding energies by up to 7%, though the cases that depend most on the k-mesh weren't among them. In 4 cases VASP, on the same structures, differed by up to 0.02 eV in the barrier (at most 8%) and up to 0.13 eV in the binding energy (29% of that one)."], "members": [{"member": "0%", "r²SCAN+rVV10": 2.7, "HSE06+rVV10": 2.55, "rev-vdW-DF2": 2.94, "RPBE": 1.7}, {"member": "2%", "note": "In its deepest minimum the guest has opened a bond of the sheet, and pushed one W 1.5 Å from its site. That minimum still counts, as each atom keeps at least half of its bonds. The finer k-mesh moved r²SCAN+rVV10's barrier from 0.38 to 0.46 eV, so it probably depends on the cell's size too.", "r²SCAN+rVV10": 3.58, "HSE06+rVV10": 3.8, "rev-vdW-DF2": 3.59, "RPBE": 2.18}, {"member": "4%", "note": "In its deepest minimum the guest has opened a bond of the sheet, and pushed one W 1.6 Å from its site. That minimum still counts, as each atom keeps at least half of its bonds.", "r²SCAN+rVV10": 4.74, "HSE06+rVV10": 5.03, "rev-vdW-DF2": 4.69, "RPBE": 3.31}, {"member": "6%", "note": "In its deepest minimum the guest has opened a bond of the sheet, and pushed one W 1.6 Å from its site. That minimum still counts, as each atom keeps at least half of its bonds.", "r²SCAN+rVV10": 5.78, "HSE06+rVV10": 6.12, "rev-vdW-DF2": 5.68, "RPBE": 4.32}], "agreement": {"margin": 0.1, "all methods": {"on_each_member's_sign": {"agree": 4, "disagree": 0}, "on_each_pair's_order": {"agree": 6, "disagree": 0}}, "HSE06+rVV10 against r²SCAN+rVV10": {"on_each_member's_sign": {"agree": 4, "disagree": 0}, "on_each_pair's_order": {"agree": 6, "disagree": 0}, "mean_difference": 0.175, "mean_absolute_difference_as_percent_of_the_mean_size": 6.0, "mean_absolute_difference_in_changes_between_members_as_percent_of_their_mean_size": 14.8}, "rev-vdW-DF2 against r²SCAN+rVV10": {"on_each_member's_sign": {"agree": 4, "disagree": 0}, "on_each_pair's_order": {"agree": 6, "disagree": 0}, "mean_difference": 0.025, "mean_absolute_difference_as_percent_of_the_mean_size": 2.4, "mean_absolute_difference_in_changes_between_members_as_percent_of_their_mean_size": 10.4}, "RPBE against r²SCAN+rVV10": {"on_each_member's_sign": {"agree": 4, "disagree": 0}, "on_each_pair's_order": {"agree": 6, "disagree": 0}, "mean_difference": -1.32, "mean_absolute_difference_as_percent_of_the_mean_size": 31.5, "mean_absolute_difference_in_changes_between_members_as_percent_of_their_mean_size": 13.6}}}]}